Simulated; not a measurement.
{"formula": "Cs2ZnCl4", "space_group": "Pnma", "property": "lattice thermal conductivity", "of": {"temperature_K": 300}, "method": {"name": "the phonons' Boltzmann equation with three-phonon, four-phonon and isotope scattering, and wave-like tunnelling between branches, on forces from r²SCAN+rVV10", "program": "The DFT code, phono3py 4.13 and FourPhonon 1.3, with our own scripts for the force constants", "known_error": "In our tests near 300 K, some in PBEsol, crystals that were too anharmonic for this method or had imaginary modes came out at 0.3 to 4 times the measured value."}, "notes": ["The crystal is taken as perfectly ordered, and any mixing of its elements on one kind of site, as in a solid solution, would usually lower the conductivity, and greatly if their masses differ widely.", "An element's sites are numbered in the order in which the structure lists them.", "Wavevectors q are in the reciprocal axes of the conventional cell.", "The remaining notes are on the crystal's structure and ground state.", "The gap of a halide in r²SCAN+rVV10 is typically 25 to 35% too narrow, by our tests."], "caution": "Some of these results are doubtful; see the notes after them.", "structure": {"cell": {"a": 9.736, "b": 7.266, "c": 12.682}, "sites": [["Cs", "4c", 0.0255, 0.25, 0.1695], ["Cs", "4c", 0.3592, 0.25, 0.8978], ["Zn", "4c", 0.2613, 0.25, 0.5793], ["Cl", "4c", 0.1891, 0.25, 0.41], ["Cl", "4c", 0.4914, 0.25, 0.6046], ["Cl", "8d", 0.1699, -0.0028, 0.6544]], "relaxed_in": "r²SCAN+rVV10", "starting_structure": "a calculated one from the Materials Project"}, "values": {"conductivity_W_per_m_K": null}, "ground_state": {"method": "r²SCAN+rVV10", "program": "dft", "energy_above_hull_meV_per_atom": 0, "magnetic_order": "none"}, "notes_on_the_results": {"notes": ["The conductivity isn't settled, since in displacements as large as thermal motion's at 300 K the cubic forces are 30.0% of the harmonic ones, and we trust force constants of the lattice at rest only up to 30%. The fitted force constants give no imaginary phonon.", "Its phonons' widths are on average 15.8% of their frequencies, counting none as over 100%, where we trust this perturbation theory only up to 8%. Without four-phonon scattering, whose calculated rates are unsure once they are so high, the mean width would be 8.1%. The solution itself came to 0.26 W/(m K), as a mean over directions. That and the figures below may be far off, and count as no values. In our tests, crystals that were too anharmonic mostly came out at 0.4 to 0.9 times their measured conductivities, but CuI at 4 times. The force constants were fitted to the forces in 50 randomly displaced supercells, with Born charges found by perturbation theory with r²SCAN.", "By direction, the solution came to 0.28 W/(m K) along a, 0.27 along b and 0.23 along c.", "The heat capacity is 1.24 MJ/(m³ K). In displacements as large as classical thermal motion's, the cubic forces are 30% of the harmonic ones. The strongest bonds set that figure, which says little of a loosely held atom. Over all the modes, most of which carry little heat, the phonons' widths are on average 15.8% of their frequencies, and would be 8.1% without four-phonon scattering. Four-phonon collisions make 29% of the scattering of those that carry the heat.", "Half of the heat is carried by phonons below 20 cm⁻¹, and nine tenths below 65, in a spectrum that reaches 318 and whose widest gap runs from 160 to 279. Half is carried by free paths of over 5.8 nm, in modes that hold 0.45% of the heat capacity. Half is carried by phonons that are faster than 1.4 km/s, and half by those that live longer than 3.8 ps. These medians follow whichever modes still carry the heat, so more scattering can raise them.", "By frequency, in steps of 20 cm⁻¹ from zero, the shares of the heat are 49, 32, 8, 3, 2, 1 and 2%, with 4% above 140. By branch, counted from the lowest at each wavevector, the first 6 carry 24, 30, 16, 2, 2 and 1%, and the other 78 together 24%.", "These are the 8 modes with the largest shares of the heat on this mesh of 175 wavevectors, each with its number of equivalent wavevectors, its frequency, speed and lifetime, and their joint share: branch 2 at q = (0, 0, 1/5), ×2, 8 cm⁻¹, 1.4 km/s, 36 ps, 5.2%; branch 2 at q = (0, 1/7, 0), ×2, 10 cm⁻¹, 1.5 km/s, 19 ps, 4.1%; branch 1 at q = (1/5, 0, 0), ×2, 10 cm⁻¹, 1.4 km/s, 21 ps, 4.1%; branch 3 at q = (1/5, 0, 1/5), ×4, 24 cm⁻¹, 2.4 km/s, 4.7 ps, 4.1%; branch 2 at q = (1/5, 0, 0), ×2, 10 cm⁻¹, 1.4 km/s, 18 ps, 3.7%; branch 3 at q = (1/5, 0, 0), ×2, 20 cm⁻¹, 2.8 km/s, 4.9 ps, 3.7%; branch 1 at q = (0, 1/7, 1/5), ×4, 12 cm⁻¹, 1.4 km/s, 11 ps, 3.4%; branch 2 at q = (1/5, 1/7, 1/5), ×8, 17 cm⁻¹, 1.5 km/s, 4.2 ps, 2.6%. The modes nearest Γ also stand for the longer waves that the mesh misses, so their shares, and those of the lowest frequencies, depend on the mesh. The four-phonon rates are sampled at random, so the lifetime and share of a mode that is scattered mostly that way can be far off.", "It would be 22% higher without four-phonon scattering, the same with one isotope of each element, and the same by relaxation times, which treat every collision as resisting the flow. Tunnelling between modes gives 57% of it, or 0.15 W/(m K), which is left out of the shares of the heat above. Our own correction for the longest sound waves, which phono3py's mesh samples poorly, gives 8% of the conductivity. In grains of 100 nm, whose walls scatter every phonon, it is 0.24 W/(m K), or 92% as much. That includes 0.15 W/(m K) of tunnelling, which was calculated again with the walls' scattering added to the modes' widths. Of the heat in those grains, tunnelling aside, half is carried below 21 cm⁻¹ and nine tenths below 72, and the lowest three branches carry 67%. With tunnelling, the conductivity within such a grain is 0.26 W/(m K) along a, 0.26 along b and 0.21 along c. Tunnelling isn't calculated again for the mean values without four-phonon scattering and with one isotope of each element, but is held at 0.15 W/(m K).", "By the fitted force constants, the lowest optical mode at Γ is 23 cm⁻¹, with 65% of its kinetic energy on Cs (49% on Cs2 and 16% on Cs1) and 27% on Cl (15% on Cl3); and the lowest mode of the waves that double the cell, at q = (0, 0, 1/2), is 16 cm⁻¹, moving the atoms mostly along b, with 51% of its kinetic energy on Cs (28% on Cs1 and 23% on Cs2), 34% on Cl (21% on Cl3) and 15% on Zn. Under 40 cm⁻¹ the fit can be off by tens of cm⁻¹, and can hide a weak instability. A mode can be low because its atoms are heavy, so these shares needn't show which atom is held most loosely.", "At 300 K its phonons are strongly damped. Heat then also shifts their frequencies, which is left out, and can change the value by a third or more.", "A separate calculation of its harmonic spectrum, by frozen waves, found no imaginary mode at its own wavevectors.", "The remaining notes are on the crystal's structure and ground state.", "Learned potentials relaxed some other structures of this formula and put them higher, and DFT didn't calculate them, so one may still be lower."]}, "run_times": {"this_property": ["Drawing of randomly displaced supercells: 2 s on 4 vCPUs (AMD EPYC).", "r²SCAN+rVV10 single point, 54 runs: from 7 s (84 atoms, 1 k-point) to 33 s (140 atoms, 2 k-points) on 16 vCPUs (AMD EPYC), summing to 16 min.", "r²SCAN DFPT permittivity and Born charges with their ground state (28 atoms, 12 k-points, further k-points of its own for the field's response): 32 s on 16 vCPUs (AMD EPYC).", "phono3py and FourPhonon, phonon Boltzmann transport with three-phonon scattering and randomly sampled four-phonon processes, after a fit of force constants to given forces (28 atoms, 175 three-phonon q-points): 4.5 min on 16 vCPUs (Intel Xeon).", "Together these used 5.5 vCPU-hours."]}}